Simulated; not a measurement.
{"formula": "BaSn2S5", "space_group": "Pccn", "property": "a calculation that gave no result", "of": "the gap's shift by zero-point motion and by warming, and its slope", "method": {"name": "the gap with temperature, starting from the crystal as relaxed in r²SCAN+rVV10", "program": "Our DFT code; VASP 6.6.1", "settings": {"functional": "r2SCAN"}, "in_general": "Second-order perturbation theory (Allen, Heine and Cardona, non-adiabatic) shifts the ground state's band edges by PBEsol's or r²SCAN's harmonic phonons, corrected for long polar waves. Thermal expansion comes from a learned potential, which relaxes the crystal itself, and its effect from the ground state's method. Anharmonicity, spin–orbit coupling and excitons are omitted. PBE's zero-point shifts mostly lie within 25% of measured ones (Miglio and others, 2020), and slopes are usually too gentle. A run that names no functional takes r²SCAN where the tool allows that for the crystal, and otherwise PBEsol. In our tests on 15 crystals, r²SCAN's zero-point shifts were 40% over measured ones at the median. PBEsol's shifts are ABINIT's or Quantum ESPRESSO 7.5's, with our own pseudopotentials. r²SCAN's are VASP's, from displaced supercells. Our scripts join the sums and work out α, the expansion, supercells' force constants and, outside ABINIT, the longest waves."}, "notes": ["Its times may leave out other runs that it had begun."], "structure": {"cell": {"a": 6.673, "b": 10.693, "c": 11.352}, "sites": [["Ba", "4c", 0.25, 0.25, 0.1979], ["Sn", "8e", 0.2463, 0.5597, 0.4716], ["S", "4d", 0.25, 0.75, 0.3438], ["S", "8e", 0.0499, 0.5287, 0.6505], ["S", "8e", 0.0708, 0.1357, 0.4364]], "relaxed_in": "r²SCAN+rVV10", "starting_structure": "a measured one from the Crystallography Open Database"}, "notes_on_the_results": {"notes": ["It was stopped before it finished."]}, "run_times": {"this_calculation": ["Our DFT code, r²SCAN single point (32 atoms, 24 k-points): 16 s on 4 vCPUs (AMD EPYC).", "Our DFT code, r²SCAN DFPT permittivity and Born charges with their ground state (32 atoms, 24 k-points, further k-points of its own for the field's response): 65 s on 16 vCPUs (AMD EPYC)."]}}